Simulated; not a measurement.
{"formula": "CuAlTe2", "space_group": "I-42d", "property": "relaxed structure and ground state", "method": {"name": "rVV10", "program": "VASP 6.6.1", "in_general": "The crystal is relaxed with density functional theory in VASP, a plane-wave PAW code, using rVV10, a nonlocal van der Waals functional, with spin. DFT starts from a learned potential's guess (PET-MAD or PET-OMat) where that lies near the starting structure, and from the starting structure too where the guess goes far. A few collinear magnetic orders are tried wherever a moment survives, and the relaxation keeps the starting symmetry unless such an order lowers it. All this is at 0 K, for perfectly ordered crystals, without zero-point energy, spin–orbit coupling or a Hubbard U. VASP gives the energies, forces and stresses, and our own optimiser moves the atoms and the cell, with the stress corrected for the finite cutoff.", "caveats": ["Spin–orbit coupling, which is left out, may narrow this gap. In our tests on 257 tellurides, pooled over methods from PBE and r²SCAN to hybrids and G₀W₀, it took 0.2 eV off the gap in the median, and up to 0.6."]}, "structure": {"cell": {"a": 6.126, "c": 12.185}, "sites": [["Cu", "4a", 0, 0, 0], ["Al", "4b", 0, 0, 0.5], ["Te", "8d", 0.2414, 0.25, 0.125]], "relaxed_in": "rVV10", "starting_structure": "a calculated one from the Materials Project", "before_relaxation": {"space_group": "I-42d", "cell": {"a": 6.035, "c": 12.012}, "sites": [["Cu", "4a", 0, 0, 0], ["Al", "4b", 0, 0, 0.5], ["Te", "8d", 0.2416, 0.25, 0.125]]}}, "values": {"volume_Å3_per_atom": 28.58, "density_g_per_cm3": 5.02, "formation_energy_eV_per_atom": -0.315, "band_gap_eV": 0.8, "least_direct_gap_eV": 0.8, "magnetic_order": "none"}, "measured": ["Measured at an unlisted temperature: a = 5.976 Å and c = 11.804 Å (Hahn et al., Zeitschrift für anorganische und allgemeine Chemie 271, 153, 1953; COD 1542203). The relaxed volume is 8.5% larger. Only the cell is compared, since that entry's coordinates are uncertain."], "notes_on_the_results": {"notes": ["Relaxed CuAlTe₂: space group I-42d, 8 atoms in the primitive cell, 28.58 Å³ per atom, 5.02 g/cm³", "Neighbours: Cu has 4 Te at 2.62 Å [CuTe₄ tetrahedron]. Al has 4 Te at 2.68 Å [AlTe₄ tetrahedron]. Te has 2 Cu at 2.62 Å and 2 Al at 2.68 Å.", "Formation energy: −0.315 eV per atom, from fcc Cu (space group Fm-3m), fcc Al (space group Fm-3m) and trigonal Te (space group P3_121).", "Magnetism: no moments survive from a start with parallel spins.", "Band gap (rVV10): 0.80 eV, direct, at Γ. Spin–orbit coupling, which is left out, may narrow this gap. In our tests on 257 tellurides, pooled over methods from PBE and r²SCAN to hybrids and G₀W₀, it took 0.2 eV off the gap in the median, and up to 0.6."]}, "run_times": {"this_calculation": ["VASP, rVV10 single point, 3 runs (8 atoms): from 28 s (3×3×3 k-mesh, spin-polarised, light settings) to 43 s (5×5×5 k-mesh) on 16 vCPUs (AMD EPYC), summing to 1.7 min.", "The learned potential PET-OMat, finite-difference Hessian to precondition DFT's relaxation (8 atoms): 10 s on 4 vCPUs (Intel Xeon).", "VASP, rVV10 relaxation (8 atoms, 75 k-points, 3 steps): 54 s on 16 vCPUs (AMD EPYC).", "VASP, rVV10 single point with band energies (8 atoms, 5×5×5 k-mesh, bands at 73 k-points): 67 s on 16 vCPUs (AMD EPYC).", "Together these used 61 vCPU-minutes."]}}